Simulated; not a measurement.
{"formula": "ErNi2B2", "space_group": "C2/c", "property": "plasma frequency and Fermi velocity", "method": {"name": "r²SCAN", "program": "Our DFT code and BoltzTraP2 26.3.1", "known_error": "In our tests on 28 metals, its plasma frequencies missed the measured ones by 13% in the median and were mostly too high, most of all in the magnets Fe and FeSn, at 1.7 and 2.6 times the measured."}, "notes": ["BoltzTraP2 interpolated the bands from 467 irreducible k-points. The sums over the Fermi surface are at 300 K, without spin–orbit coupling. The plasma frequency is Drude's, unscreened. All electrons are taken to have one mean free path λ, which isn't calculated. Correlations that make electrons heavier are left out.", "The remaining notes are on the crystal's structure and ground state.", "Er is calculated as trivalent, with its 4f electrons held in the core, so their moment and levels are left out. Its PAW file is pslibrary's, regenerated with an added f projector that was set by agreement with VASP."], "structure": {"cell": {"a": 8.325, "b": 5.186, "c": 6.808, "beta": 126.87}, "sites": [["Er", "4e", 0, 0.1195, 0.25], ["Ni", "8f", 0.1263, 0.405, 0.7003], ["B", "8f", 0.17, 0.3264, 0.0247]], "relaxed_in": "r²SCAN", "starting_structure": "a calculated one from the Materials Project"}, "values": {"plasma_frequency_eV": 3.5, "rms_fermi_velocity_1e5_m_per_s": 3.45, "resistivity_times_mean_free_path_1e-16_ohm_m2": 15.4, "lowest_plasma_frequency_eV": 2.66, "highest_plasma_frequency_eV": 4.06, "resistivity_times_mean_free_path_along_best_axis_1e-16_ohm_m2": 12.1, "resistivity_times_mean_free_path_along_worst_axis_1e-16_ohm_m2": 24.2}, "ground_state": {"method": "r²SCAN", "program": "our DFT code", "energy_above_hull_meV_per_atom": 0, "magnetic_order_without_4f_moments": "none"}, "notes_on_the_results": {"notes": ["The plasma frequency is 4.06 eV along b, 3.63 at 14° from a and 2.66 at 14° from the normal to the ab plane, with a root mean square of 3.50. On their own k-mesh, these sums have 0.46 states per eV and atom at the Fermi level.", "The resistivity times λ is 12.1 × 10⁻¹⁶ Ω m² along b, 14.2 at 11° from a and 24.2 at 11° from the normal to the ab plane, with a harmonic mean of 15.4."]}, "run_times": {"this_property": ["Our DFT code, r²SCAN single point with band energies, 3 runs (10 atoms, 384 k-points): from 9 s (bands at 163 k-points) to 15 s (bands at 467 k-points) on 16 vCPUs (AMD EPYC), summing to 35 s.", "BoltzTraP2, band interpolation and Boltzmann transport, 2 runs (10 atoms): 4 s (4 bands, 163 irreducible k-points) and 5 s (5 bands, 467 irreducible k-points) on 4 vCPUs (Intel Xeon).", "Together these used 9.9 vCPU-minutes."]}}